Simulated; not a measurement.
{"formula": "VAlAsO", "space_group": "P4/nmm", "property": "orbital make-up of the electronic states", "method": {"name": "r²SCAN, with Löwdin's projections of the states", "program": "our DFT code", "known_error": "In our tests on 61 crystals, our DFT code and VASP agreed within 0.05 eV on a centre and 1 point on a share nine times in ten, but another choice of orbitals often changes a share by 10 to 60% of itself, and typically moves a centre by 0.1 eV, or by 0.3 for an early metal's d and 0.7 for a metal's p."}, "notes": ["Our DFT code projects the states on free atoms' orbitals, made orthogonal by Löwdin's method, and our own script averages over energy, so counts and shares are approximate.", "A shell's centre is the mean energy of the middle 80% of its filled states, over all its element's atoms, and its marks are the means around their 10% and 90% points. Its count includes its share of the bonds, so a formally empty shell has one too.", "Energies are from the Fermi level, and states are counted down to −12 eV, or −17 for As 4s. A shell may have gaps between its marks, so its centre is a mean and needn't be a level. Weight in a distant band can pull a mark far out, and the centre too.", "Densities of states are of both spins, and are converged to about 5%, except beside narrow peaks and in dips. Those at the Fermi level are averaged over about 0.1 eV, so beside a steep edge they take in its tail.", "The rest of the states lies in shells that aren't named, such as most elements' outer s, or in no orbital, as between the atoms. Most metals' empty p shells aren't projected on, so their neighbours' counts and shares take in part of that weight.", "The remaining notes are on the crystal's structure and ground state.", "r²SCAN can give a metal moments that are too large, or that the real one lacks, and can choose the wrong order."], "caution": "Some of these results are doubtful; see the notes after them.", "values": {"filled_shells": {"V 3d": {"electrons_per_atom": 4.0, "centre_eV": -1.46, "lower_mark_eV": -4.2, "upper_mark_eV": -0.2}, "Al 3p": {"electrons_per_atom": 1.0, "centre_eV": -6.49, "lower_mark_eV": -11.3, "upper_mark_eV": -1.7}, "As 4s": {"electrons_per_atom": 1.6, "centre_eV": -10.87, "lower_mark_eV": -11.9, "upper_mark_eV": -5.7}, "As 4p": {"electrons_per_atom": 3.8, "centre_eV": -2.82, "lower_mark_eV": -5.5, "upper_mark_eV": -0.7}, "O 2p": {"electrons_per_atom": 5.1, "centre_eV": -6.67, "lower_mark_eV": -9.4, "upper_mark_eV": -4.1}}, "states_at_the_fermi_level_per_eV_per_atom": 0.38, "mean_states_per_eV_per_atom_in_ranges_from_the_fermi_level": {"−1.5 to 0 eV": 0.58, "−0.3 to 0 eV": 0.58, "0 to 0.3 eV": 0.24, "0 to 1.5 eV": 0.29}, "shares_at_the_fermi_level_percent": {"V 3d": 72, "As 4p": 18, "O 2p": 3, "Al 3p": 1, "As 4s": 1, "the rest": 6}, "states_at_the_fermi_level_per_eV_per_atom_of_its_element": {"V 3d": 1.09, "Al 3p": 0.02, "As 4s": 0.013, "As 4p": 0.27, "O 2p": 0.04}}, "structure": {"origin_choice": 2, "cell": {"a": 3.565, "c": 8.549}, "sites": [["V", "2a", 0.75, 0.25, 0], ["Al", "2c", 0.25, 0.25, 0.4089], ["As", "2c", 0.25, 0.25, 0.7952], ["O", "2b", 0.75, 0.25, 0.5]], "relaxed_in": "r²SCAN", "starting_structure": "a calculated one from the Open Quantum Materials Database"}, "ground_state": {"method": "r²SCAN", "program": "our DFT code", "energy_above_hull_meV_per_atom": 578, "magnetic_order": "antiferromagnetic"}, "notes_on_the_results": {"notes": ["What a shell has below the lowest energy that is counted, as in the 2s bands of N, O and F, is left out, so its count can be short. That limit may run through a band here, so the marks and centres of Al 3p may depend on it.", "Within 1.5 eV of the Fermi level the density of states, per eV and atom and averaged over about 0.1 eV, is highest (0.90) at −0.50 eV. It stays above half of that from −1.18 to −0.03 eV. Within 1.5 eV of the Fermi level it is lowest (0.096) at +0.40 eV."]}, "run_times": {"this_property": ["Our DFT code, r²SCAN single point with density of states (8 atoms, 400 k-points, 2,592-point k-mesh for the density of states, spin-polarised): 38 s on 16 vCPUs (AMD EPYC)."]}}